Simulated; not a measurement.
{"formula": "Sr4ZnGa3", "space_group": "Pmm2", "property": "Bader charges", "method": {"name": "r²SCAN, with Bader's analysis of the density", "program": "our DFT code", "known_error": "In our tests on over 100 crystals, our DFT code's and VASP's mean charges of an element differed by 0.01 e in the median, and by about 0.3 e at most, in perchlorates, where our DFT code's match a calculation with all the electrons."}, "notes": ["A Bader charge is not an oxidation state: in a salt it's usually smaller, and in an alloy it also counts how the atoms share the space.", "Our own script averages the atoms' charges, and gives any maximum of the density on a bond between two like atoms of a non-metal or metalloid to those atoms.", "Electrons between the atoms, as in an electride, count as an atom's unless the density has a maximum there."], "caution": "The crystal's structure or ground state is in some doubt; see the notes after the results.", "values": {"mean_charges_e": {"Sr": 1.27, "Zn": -1.09, "Ga": -1.33}, "mean_basin_volumes_Å3": {"Sr": 23.9, "Zn": 35.9, "Ga": 39.2}}, "structure": {"cell": {"a": 4.492, "b": 4.885, "c": 11.355}, "sites": [["Sr", "1a", 0, 0, 0], ["Sr", "1b", 0, 0.5, 0.4976], ["Sr", "1c", 0.5, 0, 0.2839], ["Sr", "1d", 0.5, 0.5, 0.7828], ["Zn", "1a", 0, 0, 0.6875], ["Ga", "1b", 0, 0.5, 0.2003], ["Ga", "1c", 0.5, 0, 0.589], ["Ga", "1d", 0.5, 0.5, 0.0818]], "relaxed_in": "r²SCAN", "starting_structure": "a calculated one from the Alexandria database"}, "ground_state": {"method": "r²SCAN", "program": "our DFT code", "energy_above_hull_meV_per_atom": 33, "magnetic_order": "none"}, "notes_on_the_results": {"notes": ["The remaining notes are on the crystal's structure and ground state.", "No moments are counted, by the atomic spheres and the net moment, but the run that gives the ground state's energy is spin-polarised, which the real crystal may not be. Its spin density's absolute value adds up to 0.06 μB per atom. Other results here may be for a state without spin."]}, "run_times": {"this_property": ["Our DFT code, r²SCAN single point with Bader charges (8 atoms, 336 k-points, spin-polarised): 46 s on 16 vCPUs (AMD EPYC)."]}}